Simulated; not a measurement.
{"formula": "La3Mg3Pt2Cu", "space_group": "P-62m", "property": "phonon-limited electrical resistivity", "method": {"name": "Harmonic phonons and their coupling to the electrons by linear response in r²SCAN, without spin–orbit coupling, and then the Boltzmann equation, whose result our own script scales to the converged plasma energy", "program": "dft", "known_error": "In our tests it gave 0.35 to 1.6 times the measured resistivities of 37 compounds, and typically 0.85 times."}, "notes": ["The mesh of phonons stands for a supercell 12 Å wide. The electrons' smearing of 0.4 eV, with which the phonons were calculated, can hide a weak charge-density wave. For the sums over the Fermi surface, the phonons and their coupling were interpolated onto a much denser mesh.", "The resistivity that is given without an axis is the inverse of the conductivity's mean over directions, the mean free path is a mean too, and the plasma energy a root mean square.", "Spin–orbit coupling is left out, which may matter with Pt.", "In our tests on 20 superconductors, λ in r²SCAN was typically 1.5 times the value inferred from experiment."], "caution": "Some of these results are doubtful; see the notes after them.", "values": {"resistivity_300K_microohm_cm": 46, "resistivity_by_axis_300K_microohm_cm": {"a": 64, "c": 29}, "resistivity_rise_300K_percent_per_K": 0.35, "resistivity_77K_microohm_cm": 9.4, "resistivity_of_8nm_wire_along_best_of_three_axes_300K_microohm_cm": 37, "current_weighted_mean_free_path_300K_nm": 4.3, "drude_lifetime_300K_fs": 8.7, "electronic_thermal_conductivity_by_wiedemann_franz_300K_W_per_m_K": 16, "plasma_energy_eV": 3.5, "plasma_energy_by_axis_eV": {"a": 2.9, "c": 4.4}, "root_mean_square_fermi_speed_1e6_m_per_s": 0.41, "states_of_both_spins_at_fermi_level_per_eV_per_atom": 0.67, "electron_phonon_coupling_lambda": 0.48, "transport_electron_phonon_coupling": 0.48, "phonon_energy_below_which_half_of_the_transport_coupling_lies_meV": 9.6, "phonon_energy_below_which_half_of_the_resistivity_at_77K_lies_meV": 9.1}, "structure": {"cell": {"a": 7.702, "c": 4.137}, "sites": [["La", "3f", 0.4193, 0, 0], ["Mg", "3g", 0.7653, 0, 0.5], ["Pt", "2d", "1/3", "2/3", 0.5], ["Cu", "1a", 0, 0, 0]], "relaxed_in": "r²SCAN", "starting_structure": "a guess, made by putting other elements into another crystal's structure, and relaxing or resizing it with learned potentials"}, "ground_state": {"method": "r²SCAN", "program": "dft", "energy_above_hull_meV_per_atom": 0, "magnetic_order": "none"}, "notes_on_the_results": {"notes": ["In μΩ cm, the resistivity is 1207 times the transport coupling, λ_tr, over the square of the plasma energy in eV, times 0.98 for how fully 300 K excites the phonons, and times 0.99 for the rest: the current favours the states that scatter least, and the bands change within kT of the Fermi level. The rise with temperature and the value at 77 K are by Ziman's formula, which at 77 K lay 10 to 80% above the full Boltzmann equation in our tests.", "The wire is a square one along c, the best of three directions at right angles, whose walls scatter every electron diffusely. Wires in other directions may differ: in our two tests on cubic metals, they gave up to 7% more in NiAl, and about twice as much in ReO₃.", "The mean free path isn't scaled to the converged plasma energy, and its convergence with the mesh for the Fermi surface wasn't checked. With an eighth of the points on the mesh for the Fermi surface, the resistivity comes out within 1%, and the wire's differs by under 1%. The full mesh's density of states is within 3% of the converged one. The phonons' own mesh wasn't refined. At q = (0, 0, 0.5) and q = (0.5, 0, 0.5) in the reciprocal axes of the cell that is given, where a distortion would double the primitive cell, the phonons are merely interpolated, so an instability there could be missed."]}, "run_times": {"this_property": ["r²SCAN single point, 2 runs (9 atoms): 18 s (54 k-points) and 40 s (588 k-points) on 4 vCPUs (Intel Xeon).", "r²SCAN relaxation (9 atoms, 225 k-points, 2 steps): 26 s on 4 vCPUs (Intel Xeon).", "r²SCAN DFPT electron–phonon coupling with its ground state, Boltzmann resistivity and Eliashberg equations (9 atoms, 324 k-points, 12-point q-mesh, 6,144-point fine k- and q-mesh): 9.6 min on 60 vCPUs (Intel Xeon).", "Together these used 9.7 vCPU-hours."]}}